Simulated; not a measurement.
{"formula": "CaGaO(BO3)", "space_group": "Ccc2", "property": "elastic stiffness", "method": {"name": "r²SCAN, from the stresses under strains of about 1% with the atoms relaxed, at 0 K", "program": "dft", "known_error": "In our tests of r²SCAN on semiconductors and insulators without moments, the bulk modulus was typically 6% from the measured one (167 crystals), and the shear modulus 4%, mostly too high (57)."}, "notes": ["The constants are the independent ones, in Voigt's notation, with x along a and y in the plane of a and b.", "The first three moduli are a polycrystal's, as Hill's means of Reuss's and Voigt's bounds, and they give the sound speeds and the Debye temperature. The hydrostatic bulk modulus is a single crystal's, in the limit of zero pressure. The minimum conductivity is Cahill's estimate of what vibrations alone would carry in the same solid fully disordered, at high temperature, and isn't the crystal's.", "An elastically stable crystal can still have unstable vibrations.", "The remaining notes are on the crystal's structure and ground state.", "The gap in r²SCAN is typically 20 to 30% too narrow, by our tests."], "values": {"bulk_modulus_GPa": 88.3, "shear_modulus_GPa": 27.1, "young_modulus_GPa": 73.6, "poisson_ratio": 0.36, "elastically_stable": true, "elastic_constants_GPa": {"C11": 107, "C12": 80.1, "C13": 59.8, "C22": 124, "C23": 56.3, "C33": 178, "C44": 14.5, "C55": 35.6, "C66": 29.1}, "density_g_per_cm3": 3.26, "hydrostatic_bulk_modulus_GPa": 87.5, "bulk_modulus_bounds_GPa": [87.5, 89.1], "shear_modulus_bounds_GPa": [24.1, 30.0], "universal_anisotropy_index": 1.3, "bulk_over_shear_modulus": 3.26, "young_moduli_along_x_y_z_GPa": [51.9, 63.6, 142], "linear_compressibilities_along_x_y_z_per_TPa": [5.23, 3.41, 2.78], "longitudinal_sound_speed_km_per_s": 6.17, "transverse_sound_speed_km_per_s": 2.88, "mean_sound_speed_km_per_s": 3.24, "debye_temperature_K": 406, "minimum_lattice_thermal_conductivity_W_per_m_K": 1.2}, "structure": {"cell": {"a": 8.302, "b": 15.485, "c": 5.846}, "sites": [["Ca", "8d", 0.1421, 0.0909, 0], ["Ga", "8d", 0.0178, 0.2941, 0.2731], ["B", "8d", 0.24, 0.3917, 0.5401], ["O", "8d", 0.0368, 0.2288, 0.0182], ["O", "8d", 0.129, 0.0569, 0.5735], ["O", "8d", 0.1528, 0.3701, 0.7333], ["O", "8d", 0.1971, 0.3641, 0.3229]], "relaxed_in": "r²SCAN", "starting_structure": "a measured one from the Crystallography Open Database"}, "ground_state": {"method": "r²SCAN", "program": "dft", "energy_above_hull_meV_per_atom": 10, "magnetic_order": "none"}, "run_times": {"this_property": ["r²SCAN relaxation in a fixed cell for the elastic constants, 3 runs (28 atoms, 48 k-points, 5 steps): 20 to 28 s each on 16 vCPUs (AMD EPYC), summing to 69 s.", "r²SCAN relaxation in a fixed cell for the elastic constants, 3 runs (28 atoms, 48 k-points, 5 steps): 4 to 5 s each on one H100 GPU, summing to 13 s.", "r²SCAN relaxation in a fixed cell for the elastic constants (28 atoms, 48 k-points, 3 steps): 77 s on 4 vCPUs (AMD EPYC 9R45).", "Together these used 24 vCPU-minutes and 13 s of an H100."]}}